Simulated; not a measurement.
{"what": "The least recoil energy that knocks SiCl off a surface, as in sputtering and in the ion step of plasma atomic layer etching", "surface": "α-cristobalite SiO₂(101) with 4.9 Cl per nm²", "kick": "It's given to the group SiCl, led by its Si, along the outward normal. All its atoms get the same velocity, whereas a real collision usually hits one. Of a recoil of the Si alone, only 44% would be the motion of the group as a whole, so its threshold could be quite different.", "series": "Other records change the material, its ending, the modifier, its coverage, the kicked atoms or the angle.", "method": "Born–Oppenheimer molecular dynamics in plane-wave PAW DFT, with r²SCAN in VASP, a cutoff of 400 eV and no dipole correction. It has Γ alone, Gaussian smearing of 0.08 eV, whose free energy it follows, and the PAW files Cl, H, O and Si.", "search": "The kicked atoms are given one common velocity, and the rest start still, at 0 K. Velocity Verlet moves them on VASP's forces, with no thermostat and a time step that keeps each move under about 0.1 Å. As bonds stretch, the electrons are solved again from spin-polarised starts, and a lower state is taken. A trial near the threshold then goes back to about where that state became the lower. The energy that it still gains is added to the outward motion of the kicked atoms and their ligands. A trial ends once the leading atom has turned back, or has come clear, with whatever it carries, by 2.5 Å more than the covalent radii's sum and at least 4 Å, or by 0.8 Å less once it's over the whole slab and pulled by under 0.2 eV/Å. One that does neither in 1.6 ps or 700 steps, or that nears the slab's next image, counts as not leaving. One that is clear counts as leaving if it has energy to spare. That is its kinetic energy along the normal, less the binding that remains and the numerical drift of the total energy, of which a hot molecule, or one with atoms that weren't kicked, is charged only its rise's share. The binding comes from the slab and the fragment calculated apart, each neutral and as it stands. Kicks are tried until one that takes it off and one that doesn't lie within 6%. That assumes that a stronger kick never does less, which can fail where the atom runs into others or can take them with it. Where that seemed likely, a weaker kick was tried too.", "limits": "This is one site and one direction, and counts only the first flight. What leaves is taken to be neutral, and the electrons stay in their lowest state that was found. Their total spin is free to change, which a real flight may be too quick for, and would then cost more. There are no vibrations, which would spread the threshold, and no spin–orbit coupling, which would lower it for a heavy open-shell atom. It isn't the ion energy at which sputtering begins, since an ion passes on only part of its energy, and that has to be turned outwards.", "check_against_measurements": "Three thresholds in r²SCAN were checked against electron-beam damage. A threshold's largest part is the energy to free an atom, which was checked by 24 elements' cohesive energies, without zero-point or spin–orbit terms. In r²SCAN those are a mean of 0.36 eV (6%) off, and the differences between elements 0.51 eV (25%), of which 94% have the right sign. The three thresholds meet the marks that were set beforehand, and those differences miss theirs, of 20%. Neither check has a surface of this sort, so it's unchecked.", "slab": "Cl₈H₈O₅₆Si₃₂, over 163 Å². The slab was cut from the bulk crystal, with two sheets of tetrahedra. Its lowest layers are held at the bulk's places, and their cut bonds are capped with H. Its top was annealed with the learned potential PET-MAD-S 1.6, and r²SCAN+rVV10 then chose among several forms. Its lattice is r²SCAN+rVV10's, from our DFT code. Its free atoms were relaxed in r²SCAN in VASP, to a largest force of 0.03 eV/Å.", "threshold_in_r²SCAN": {"eV": 38.0, "between_eV": [36.97, 39.05], "found": "as the middle of those two kicks, to within 2.7%", "the_Si_leaves_just_above_it_as": "SiCl, so stretched that it may come apart", "ratio_to_the_frozen_removal_energy": 2.41}, "doubts": ["Some of these results are doubtful; see the notes after them."], "the_kicked_atoms": {"about": "In r²SCAN, before the kick. Bonds are judged by distance, up to 1.25 times the covalent radii's sum, but none is counted between a compound's cations, and only one for an H on a non-metal. Bader's charges scatter by about 0.1 e between like atoms.", "kicked_mass_Da": 63.5, "depth_of_the_Si_under_the_highest_atom_Å": 1.88, "bonds_to_the_rest_Å": {"Si–O": [1.61, 1.61, 1.62]}, "bonds_within_the_group_Å": {"Si–Cl": [2.01]}, "Bader_charges_e": {"the_kicked_Si": 3.17, "the_whole_group": 2.42, "mean_of_the_atoms_that_hold_it": {"O": -1.62}}, "the_slab's_gap_on_these_k_points_eV": 6.9}, "frozen_removal_energy": {"about": "The energy to take the kicked atoms far away with every atom frozen, theirs and the slab's, as single points on the r²SCAN structure. The slab and the free atoms are each neutral, and each the lowest that a few starting spins led to. The other methods start from r²SCAN's electronic states, and only rVV10 has long-range dispersion. Nothing relaxes, so it's more than a desorption energy.", "eV": {"r²SCAN": 15.79, "r²SCAN+rVV10": 16.02, "PBEsol": 15.9, "RPBE": 14.32, "HSE06": 15.65}, "the_methods": "agree that it costs energy", "spread_eV": 1.7, "spread_%_of_r²SCAN's": 10.7, "moments_in_r²SCAN_μB": {"free SiCl": 1, "the slab that is left": 3.0}}, "trials_in_r²SCAN": [{"kick_eV": 22.4, "outcome": "the Si turned back", "kicked_atoms_that_tore_off_the_Si": ["Cl"], "others_that_flew_clear_and_were_taken_out": ["Cl, with 6.77 eV along the normal"], "after_fs": 48, "steps_calculated": 42, "highest_rise_of_the_group's_centre_Å": 2.42, "gained_by_changes_of_spin_state_eV": 0.03, "drift_of_the_total_energy_%_of_the_kick": 0.7}, {"kick_eV": 28.0, "outcome": "the Si turned back", "kicked_atoms_that_tore_off_the_Si": ["Cl"], "others_that_flew_clear_and_were_taken_out": ["Cl, with 10.77 eV along the normal"], "after_fs": 48, "steps_calculated": 51, "highest_rise_of_the_group's_centre_Å": 2.85, "gained_by_changes_of_spin_state_eV": 0.04, "drift_of_the_total_energy_%_of_the_kick": 0.5}, {"kick_eV": 35.0, "outcome": "the Si turned back", "kicked_atoms_that_tore_off_the_Si": ["Cl"], "others_that_flew_clear_and_were_taken_out": ["Cl, with 13.44 eV along the normal"], "after_fs": 81, "steps_calculated": 74, "highest_rise_of_the_group's_centre_Å": 3.71, "gained_by_changes_of_spin_state_eV": 0.01, "drift_of_the_total_energy_%_of_the_kick": 0.4}, {"kick_eV": 36.97, "outcome": "Si comes clear, but would fall back", "kicked_atoms_that_tore_off_the_Si": ["Cl"], "others_that_flew_clear_and_were_taken_out": ["Cl, with 12.32 eV along the normal"], "after_fs": 109, "steps_calculated": 89, "highest_rise_of_the_group's_centre_Å": 4.72, "kinetic_energy_along_the_normal_eV": 0.63, "binding_that_remains_eV": 0.63, "spare_eV": -0.14, "gained_by_changes_of_spin_state_eV": 0.02, "drift_of_the_total_energy_%_of_the_kick": 0.4}, {"kick_eV": 39.05, "outcome": "SiCl leaves, and is so stretched that it may come apart", "kicked_atoms_that_tore_off_the_Si": ["Cl"], "after_fs": 70, "steps_calculated": 76, "highest_rise_of_the_group's_centre_Å": 5.64, "kinetic_energy_along_the_normal_eV": 16.27, "binding_that_remains_eV": 0.28, "spare_eV": 15.88, "gained_by_changes_of_spin_state_eV": 0.02, "drift_of_the_total_energy_%_of_the_kick": 0.4}, {"kick_eV": 43.57, "outcome": "SiCl leaves", "after_fs": 57, "steps_calculated": 68, "highest_rise_of_the_group's_centre_Å": 5.24, "kinetic_energy_along_the_normal_eV": 22.86, "binding_that_remains_eV": 0.4, "spare_eV": 22.32, "gained_by_changes_of_spin_state_eV": 0.04, "drift_of_the_total_energy_%_of_the_kick": 0.4}, {"kick_eV": 54.25, "outcome": "SiCl leaves", "after_fs": 43, "steps_calculated": 60, "highest_rise_of_the_group's_centre_Å": 4.79, "kinetic_energy_along_the_normal_eV": 35.5, "binding_that_remains_eV": 0.93, "spare_eV": 34.44, "gained_by_changes_of_spin_state_eV": 0.01, "drift_of_the_total_energy_%_of_the_kick": 0.3}], "the_slowest_flight_that_left": {"about": "In r²SCAN, after the kick of 39.05 eV. The rise, the kinetic energy and the pull are along the normal, for the centre of mass of the kicked atoms with any ligands that hung on them, less any that have broken away. Their moment is that within the PAW spheres, which hold only part of it.", "columns": ["fs", "rise_Å", "kinetic_energy_eV", "the_cell's_potential_energy_eV", "pull_back_eV_per_Å", "moment_μB"], "rows": [[4.97, 0.53, 36.03, 2.92, 9.79, 0.0], [10.02, 1.04, 30.31, 7.72, 11.86, 0.0], [15.19, 1.51, 25.47, 11.36, 7.35, 0.36], [21.38, 2.04, 22.59, 13.66, 3.68, 0.15], [27.75, 2.56, 21.03, 15.35, 2.89, 0.01], [33.41, 3.0, 19.74, 16.76, 2.85, 0.0], [40.3, 3.53, 18.38, 18.14, 2.32, 0.01], [47.53, 4.06, 17.34, 19.48, 1.52, 0.1], [53.98, 4.52, 16.8, 20.46, 0.89, 0.07], [61.74, 5.08, 16.44, 21.12, 0.45, 0.0], [68.58, 5.56, 16.29, 21.37, 0.24, 0.02]], "hardest_pull_eV_per_Å": 11.92, "at_a_rise_of_Å": 0.96, "as_SiCl_comes_clear": {"angle_from_the_normal_deg": 8, "kinetic_energy_of_its_sideways_motion_eV": 0.34, "kinetic_energy_of_its_rotation_and_vibration_eV": 0.19, "kinetic_energy_of_the_slab_eV": 1.01, "largest_move_of_an_atom_of_the_slab_Å": 0.72}}, "tests_of_the_method": {"The frozen removal energy in r²SCAN on a shifted 2×2 mesh": {"eV": 15.78, "difference_eV": 0.0, "difference_%": 0.0}}, "structure": {"about": "In Å, with atoms counted from 0.", "cell": [[12.857, 0.0, 0.0], [-2.052, 12.692, 0.0], [0.0, 0.0, 22.7]], "symbols": ["O", "O", "O", "O", "Si", "Si", "Si", "Si", "O", "O", "O", "O", "Si", "Si", "Si", "Si", "O", "O", "O", "O", "O", "O", "O", "O", "Si", "Si", "Si", "Si", "O", "O", "O", "O", "Si", "Si", "Si", "Si", "O", "O", "O", "O", "O", "O", "O", "O", "O", "O", "O", "O", "O", "O", "O", "O", "Si", "Si", "Si", "Si", "O", "O", "O", "O", "Si", "Si", "Si", "Si", "O", "O", "O", "O", "O", "O", "O", "O", "Si", "Si", "Si", "Si", "O", "O", "O", "O", "Si", "Si", "Si", "Si", "O", "O", "O", "O", "H", "H", "H", "H", "H", "H", "H", "H", "Cl", "Cl", "Cl", "Cl", "Cl", "Cl", "Cl", "Cl"], "positions": [[7.535, 10.621, 3.332], [5.86, 1.102, 3.332], [11.262, 7.448, 3.332], [2.133, 4.275, 3.332], [8.264, 12.061, 3.355], [6.589, 2.542, 3.355], [-0.866, 8.888, 3.355], [2.862, 5.715, 3.355], [9.266, 0.518, 3.774], [5.539, 3.691, 3.774], [10.942, 10.037, 3.774], [1.812, 6.864, 3.774], [3.929, 9.813, 3.843], [2.254, 0.294, 3.843], [7.656, 6.64, 3.843], [11.383, 3.467, 3.843], [5.402, 9.162, 3.898], [1.675, 12.335, 3.898], [9.129, 5.989, 3.898], [0.0, 2.816, 3.898], [4.058, 11.358, 4.29], [2.383, 1.84, 4.29], [7.785, 8.186, 4.29], [11.512, 5.013, 4.29], [6.907, 9.536, 4.345], [5.232, 0.017, 4.345], [10.634, 6.363, 4.345], [1.505, 3.19, 4.345], [9.48, 12.096, 4.414], [7.806, 2.577, 4.414], [0.351, 8.923, 4.414], [4.078, 5.75, 4.414], [9.104, 1.719, 4.848], [5.377, 4.892, 4.848], [10.779, 11.238, 4.849], [1.649, 8.065, 4.848], [2.952, 9.02, 4.863], [-0.775, 12.193, 4.863], [6.679, 5.847, 4.863], [10.406, 2.674, 4.863], [6.923, 10.143, 5.847], [5.248, 0.624, 5.848], [10.651, 6.971, 5.847], [1.52, 3.798, 5.847], [8.923, 1.129, 6.341], [5.195, 4.303, 6.341], [10.598, 10.651, 6.342], [1.468, 7.477, 6.342], [5.699, 8.489, 7.458], [1.973, 11.66, 7.458], [9.425, 5.316, 7.456], [0.297, 2.141, 7.455], [6.445, 9.914, 7.372], [4.771, 0.394, 7.372], [10.172, 6.741, 7.372], [1.042, 3.567, 7.371], [5.424, 11.08, 7.815], [3.748, 1.559, 7.815], [9.15, 7.906, 7.814], [0.02, 4.732, 7.815], [9.573, 1.288, 7.815], [5.845, 4.46, 7.815], [-1.609, 10.807, 7.817], [2.118, 7.633, 7.816], [11.042, 0.623, 7.851], [7.315, 3.796, 7.85], [-0.139, 10.143, 7.85], [3.588, 6.969, 7.85], [2.266, 9.187, 8.228], [-1.462, 12.36, 8.229], [5.993, 6.015, 8.226], [9.721, 2.842, 8.224], [5.072, 7.326, 8.374], [1.345, 10.499, 8.375], [8.8, 4.153, 8.373], [12.527, 0.981, 8.375], [7.701, 9.976, 8.384], [6.026, 0.458, 8.386], [11.427, 6.802, 8.385], [2.297, 3.629, 8.385], [5.254, 12.296, 8.866], [3.579, 2.776, 8.865], [8.981, 9.123, 8.866], [-0.149, 5.949, 8.866], [8.617, 0.539, 8.872], [4.889, 3.711, 8.872], [10.292, 10.056, 8.873], [1.162, 6.883, 8.872], [8.755, 12.333, 2.0], [7.08, 2.814, 2.0], [-0.375, 9.16, 2.0], [3.353, 5.987, 2.0], [3.405, 9.703, 2.474], [1.73, 0.184, 2.474], [7.132, 6.53, 2.474], [10.859, 3.357, 2.474], [5.009, 7.896, 10.31], [1.281, 11.07, 10.311], [8.737, 4.724, 10.309], [12.463, 1.556, 10.309], [4.976, 11.623, 10.742], [3.301, 2.103, 10.741], [8.701, 8.45, 10.741], [-0.427, 5.277, 10.742]], "held_atoms": [0, 1, 2, 3, 4, 5, 6, 7, 8, 9, 10, 11, 12, 13, 14, 15, 16, 17, 18, 19, 20, 21, 22, 23, 24, 25, 26, 27, 28, 29, 30, 31, 88, 89, 90, 91, 92, 93, 94, 95], "kicked_atoms": [80, 100], "direction_of_the_kick": [0, 0, 1], "moves_of_over_0.2_Å_by_the_end_of_the_trial_at_39.05_eV": {"Si 32": [-0.06, -0.1, 0.21], "O 40": [-0.19, 0.07, 0.02], "O 41": [0.26, -0.21, 0.09], "O 44": [-0.15, -0.12, 0.25], "Si 53": [0.16, -0.12, 0.07], "O 56": [0.01, -0.1, 0.48], "O 57": [0.26, -0.03, 0.12], "Si 60": [-0.21, -0.21, 0.32], "O 64": [-0.19, -0.14, 0.27], "O 71": [-0.31, -0.21, 0.3], "O 77": [-0.38, -0.01, 0.52], "Si 80": [0.28, 0.47, 4.62], "O 84": [0.1, -0.2, 0.69], "Cl 100": [0.2, 0.4, 6.44]}}, "notes_on_the_results": {"doubts": ["A kick of 22.4 eV already tears Cl off the Si, which stays. So the kick that the Si needs doesn't show how strongly it's held."]}, "run_times": ["r²SCAN relaxation in VASP (104 atoms): 567 s on 32 vCPUs (AMD EPYC).", "single point in VASP (r²SCAN), 8 runs (102 to 104 atoms): 158 to 1,503 s each on 32 vCPUs (AMD EPYC, Intel Xeon).", "single points of a free atom or molecule in VASP, in several spin states (r²SCAN), 5 runs (1 to 2 atoms): 33 to 149 s each on 16 vCPUs (AMD EPYC).", "a leg of a r²SCAN trajectory in VASP, 16 runs (104 atoms): 1,215 to 4,690 s each on 32 vCPUs (AMD EPYC, Intel Xeon).", "single points in VASP (r²SCAN, r²SCAN+rVV10, PBEsol, RPBE), 2 runs (102 to 104 atoms): 110 to 361 s each on 32 vCPUs (AMD EPYC).", "single points of a free atom or molecule in VASP, in several spin states (r²SCAN, r²SCAN+rVV10, PBEsol, RPBE) (2 atoms): 118 s on 16 vCPUs (AMD EPYC).", "r²SCAN single point in VASP, with Bader's charges by critic2 (104 atoms): 224 s on 32 vCPUs (Intel Xeon).", "single points in VASP (r²SCAN, HSE06), 2 runs (102 to 104 atoms): 643 to 1,269 s each on 32 vCPUs (AMD EPYC).", "single points of a free atom or molecule in VASP, in several spin states (r²SCAN, HSE06) (2 atoms): 53 s on 16 vCPUs (Intel Xeon)."]}